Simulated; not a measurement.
{"formula": "Y2CrO6", "space_group": "C2/c", "property": "surface energy and band edges", "of": {"face": "(0 0 1)", "termination": "YO, with O at 0.27 Å beneath it as cut"}, "method": {"name": "r²SCAN on a slab, with HSE06 for the band edges that are marked so", "program": "dft", "known_error": "In our tests on ten faces, ionisation energies were on average 0.4 eV off in HSE06 and 0.8 in r²SCAN, and up to 1.1 and 1.7 too low (MgO), and seven faces' affinities 0.3 and 0.4 eV off on average, and up to 0.9 and 1.2; the surface energy is untested."}, "notes": ["The band edges are the crystal's own, and leave out the face's states in the gap.", "The cut breaks 20.9 Y–O (2.31 to 2.55 Å) bonds per nm², for the two new faces together.", "The slab is bare and stoichiometric. A learned potential (PET-OMat) chose its cut and starting positions, from which r²SCAN relaxed it, with its middle held. A reconstruction may have been missed.", "The remaining notes are on the crystal's structure and ground state.", "The gap in r²SCAN is typically 20 to 30% too narrow, by our tests."], "structure": {"cell": {"a": 13.301, "b": 4.316, "c": 8.108, "beta": 108.49}, "sites": [["Y", "8f", 0.175, 0.0115, 0.0861], ["Cr", "4e", 0, 0.4571, 0.25], ["O", "8f", -0.0007, 0.2299, 0.4126], ["O", "8f", 0.1051, 0.3263, 0.8062], ["O", "8f", 0.2408, 0.4699, 0.6216]], "relaxed_in": "r²SCAN", "starting_structure": "a calculated one from the Open Quantum Materials Database", "slab": {"atoms": 54, "thickness_A": 23.1, "surface_cell": {"a": 4.32, "b": 6.99, "gamma": 108.0}}}, "values": {"surface_energy_J_per_m2": 0.7, "ionisation_energy_eV": 6.18, "electron_affinity_eV": 4.1, "ionisation_energy_hse06_eV": 6.88, "electron_affinity_hse06_eV": 3.73, "gap_at_face_eV": 1.5, "filled_surface_states_above_valence_top_eV": 0.59, "tensile_surface_stress_averaged_over_directions_N_per_m": 0.4, "outer_atoms_move_out_from_slab_middle_A": {"O": 0.15, "Y": -0.32}}, "ground_state": {"method": "r²SCAN", "program": "dft", "energy_above_hull_meV_per_atom": 0, "magnetic_order": "none"}, "run_times": {"this_property": ["The learned potential PET-OMat, first guess at the structure, which DFT may not use (18 atoms): 10 s on 4 vCPUs (AMD EPYC).", "The learned potential PET-OMat, screening and relaxations of candidate slabs, 4 runs (at most 128 atoms): from 1.8 min (1 face) to 13 min (13 faces) on 16 vCPUs (AMD EPYC), summing to 21 min.", "r²SCAN relaxation in a fixed cell, 7 runs (cell with vacuum): from 21 s (36 atoms, 12 k-points, 7 steps) to 58 s (90 atoms, 6 k-points, 9 steps) on 16 vCPUs (AMD EPYC), summing to 3.8 min.", "r²SCAN single point, 8 runs (cell with vacuum): from 11 s (36 atoms, 15 k-points) to 29 s (90 atoms, 9 k-points) on 16 vCPUs (AMD EPYC), summing to 2.4 min.", "r²SCAN single point, 5 runs: from 14 s to 21 s (both of those: 36 atoms, 6 k-points, cell with vacuum) on 4 vCPUs (AMD EPYC), summing to 87 s.", "r²SCAN single point with band energies, 3 runs (cell with vacuum): from 41 s (54 atoms, 15 k-points, bands at 35 k-points) to 69 s (90 atoms, 9 k-points, bands at 20 k-points) on 16 vCPUs (AMD EPYC), summing to 2.6 min.", "r²SCAN single point with band energies, 2 runs (18 atoms, bands at 1 k-point): 8 s (36 k-points) and 11 s (60 k-points) on 4 vCPUs (AMD EPYC).", "HSE06 single point with band energies (18 atoms, 60 k-points, bands at 2 k-points): 24 s on 16 vCPUs (AMD EPYC).", "HSE06 single point, 3 runs (cell with vacuum): from 35 s (36 atoms, 6 k-points) to 74 s (54 atoms, 4 k-points) on 16 vCPUs (AMD EPYC), summing to 2.5 min.", "Together these used 8.8 vCPU-hours.", "These runs were for 4 cuts of its faces together."]}}